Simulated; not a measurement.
{"material": "amorphous Al₅₂Si₃₀Y₁₈ oxynitride with 13% N", "nominal_atomic_percent": {"Al": 20.4, "N": 7.9, "O": 52.87, "Si": 11.77, "Y": 7.06}, "how_its_cells_were_made": "The learned potential PET-MAD-S 1.6 cooled 6 melts of about 102 atoms (starting temperature 3500 to 4300 K) at 76 to 95 K/ps, with its pressure corrected to DFT's, to 45% of their starting temperature, and then to 300 K in a few ps. VASP, in r²SCAN+rVV10 without spin, then relaxed each glass's atoms and volume at 0 K. Springs kept the hot anions from pairing. So fast a quench leaves more disorder than a real glass has, and the composition may really crystallise or unmix.", "cell": "Number 5 of 6. One cell's values scatter about the glass's.", "atoms_in_the_cell": {"Al": 21, "N": 8, "O": 54, "Si": 12, "Y": 7}, "structure": {"method": "A learned potential's quench, last relaxed in r²SCAN+rVV10 by our DFT code.", "cubic_cell_side_angstrom": 10.869, "positions_angstrom": {"Al": [[0.53, 2.99, 6.68], [4.26, 0.02, 8.45], [4.66, 8.66, 4.4], [7.85, 0.98, 5.13], [8.79, 9.87, 7.27], [1.65, 8.25, 5.69], [1.02, 4.84, 2.27], [2.51, 6.53, 3.46], [10.33, 10.24, 4.25], [5.0, 1.11, 0.03], [10.02, 10.82, 9.72], [8.95, 5.49, 2.09], [1.1, 0.03, 7.94], [3.32, 3.27, 3.88], [5.85, 5.23, 8.05], [2.2, 2.89, 0.08], [7.57, 2.13, 2.2], [10.7, 5.74, 5.03], [5.82, 10.74, 3.06], [0.11, 8.16, 8.5], [9.84, 3.4, 3.75]], "N": [[9.59, 9.18, 2.93], [7.76, 8.27, 7.35], [10.43, 9.85, 8.11], [3.67, 10.83, 10.23], [1.74, 1.41, 1.08], [9.19, 6.42, 5.76], [6.23, 8.9, 3.08], [8.83, 10.32, 5.45]], "O": [[8.19, 0.02, 8.65], [2.32, 1.8, 3.78], [5.18, 9.37, 8.0], [6.83, 1.19, 3.66], [6.06, 3.8, 6.85], [1.51, 4.36, 0.67], [7.82, 8.98, 0.94], [7.11, 1.36, 6.72], [5.29, 0.09, 1.43], [9.95, 6.28, 0.92], [5.97, 7.31, 0.86], [10.0, 9.97, 0.36], [9.48, 4.26, 10.13], [5.19, 6.85, 7.6], [1.08, 1.33, 6.74], [1.06, 0.12, 9.73], [7.8, 6.72, 2.66], [2.06, 9.6, 1.12], [3.34, 8.62, 5.63], [1.89, 3.11, 9.25], [4.31, 1.39, 7.2], [0.95, 9.73, 5.09], [2.37, 5.73, 8.94], [10.01, 3.14, 7.78], [1.29, 6.78, 4.79], [10.86, 0.76, 3.34], [5.82, 1.01, 9.25], [2.44, 4.74, 3.48], [0.37, 3.12, 2.68], [10.29, 5.27, 3.31], [5.78, 5.39, 9.77], [2.71, 10.25, 7.67], [1.33, 7.78, 7.32], [5.95, 8.3, 5.57], [4.1, 4.0, 8.04], [7.78, 2.71, 8.77], [4.76, 5.07, 1.19], [8.37, 0.69, 1.67], [0.9, 7.82, 10.01], [3.91, 7.29, 10.54], [9.85, 1.63, 10.02], [8.49, 3.7, 2.47], [1.74, 4.19, 6.91], [9.83, 6.82, 8.44], [10.64, 3.94, 5.34], [3.93, 3.14, 5.46], [1.48, 6.59, 2.09], [4.64, 3.1, 2.82], [7.61, 5.55, 7.73], [8.74, 2.46, 4.81], [3.78, 7.67, 3.17], [4.44, 10.47, 4.13], [6.35, 2.62, 0.98], [4.03, 2.71, 0.21]], "Si": [[7.18, 1.24, 8.36], [8.63, 6.77, 7.34], [8.91, 10.04, 1.6], [6.03, 8.23, 7.2], [4.98, 3.48, 1.32], [5.08, 6.2, 0.05], [1.12, 1.64, 2.64], [2.5, 4.28, 8.31], [2.12, 0.05, 0.12], [4.64, 2.95, 6.84], [9.35, 2.94, 9.31], [7.01, 7.97, 1.91]], "Y": [[0.28, 5.59, 10.08], [2.84, 0.23, 5.48], [8.04, 8.22, 4.63], [8.26, 3.76, 6.56], [3.18, 7.8, 8.49], [0.27, 8.2, 1.27], [4.17, 8.94, 1.21]]}}, "density": {"method": "The volume that VASP's r²SCAN+rVV10 gave after the learned potential's quench.", "known_error": "It was 4% from the measured density (root mean square) in 45 oxide glasses and dense films.", "g_per_cm3": 3.24}, "thermal_conductivity": {"method": "Calculated by the harmonic theory of Allen and Feldman, in r²SCAN+rVV10 without spin, by our plane-wave PAW DFT code. That relaxed the cell's atoms again at its volume, to 0.003 eV/Å, and found its force constants by perturbation theory, at 500 eV and Γ. They were interpolated to 4×4×4 wavevectors, with the long-ranged forces of the Born charges. A mode's diffusivity sums its couplings to the others by the heat flux, and we gave that sum's delta function a Gaussian's standard deviation of 1.4 meV, which is four spacings of the lower half of the modes. The modes have Bose–Einstein statistics, and the structure is frozen at every temperature. Anharmonicity, the long free paths of sound waves, any electrons' heat and a film's interfaces are left out.", "known_error": "It usually reads low, and it failed its check on films. For about 55 bulk oxide glasses at room temperature, it gave a median 0.8 of the measured value, and 0.65 to 1.1 for eight in ten. About a quarter of those were measured as diffusivities, which we multiplied by our own heat capacities. For 19 oxide and nitride films the median was 0.8 too, but that range was 0.5 to 1.6, and it predicted the changes between one laboratory's films no better than assuming none. In–Zn and In–Ga–Zn oxides read 0.45 to 0.75, and no oxide of Hf or Zr could be checked. Other temperatures are nearly unchecked, and the cold values can be much lower still, as Si₃N₄'s was at 100 K.", "at_300_k_w_per_m_k": 1.04, "along_x_y_and_z_at_300_k_w_per_m_k": [1.04, 1.1, 0.985], "by_temperature_w_per_m_k": {"100 K": 0.465, "150 K": 0.683, "200 K": 0.842, "250 K": 0.957, "300 K": 1.04, "400 K": 1.15, "500 K": 1.21, "600 K": 1.25}}, "dielectric_response": {"method": "Perturbation theory in r²SCAN+rVV10 by our DFT code, on a shifted 2×2×2 mesh, with the ions' part from the harmonic modes at Γ. One soft mode can dominate that part in a cell.", "known_error": "These weren't themselves checked against measurements. In 356 oxide cells both constants were a median 2% above those of a method in VASP, whose static constant erred by about 25% against measured oxides. That one was 1.6 to 1.8 times too high for five of nine films with much La or Zr, and only 0.4 to 0.6 of the four highest measured constants, those of Nb₂O₅, SrTa₂O₆, LaLuO₃ and a bismuth borate.", "electronic_dielectric_constant": 2.95, "static_dielectric_constant": 9.69, "mean_born_charges_e": {"Al": 2.7, "N": -2.21, "O": -1.88, "Si": 3.14, "Y": 3.57}}, "run_times": ["r²SCAN+rVV10 relaxation, perturbation theory with a field and Allen–Feldman sums in our DFT code (102 atoms): 529 s on 16 vCPUs (Intel Xeon)."]}